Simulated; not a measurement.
{"formula": "LiVSi2O6", "space_group": "C2/c", "property": "Bader charges", "method": {"name": "r²SCAN+U (U = 1 eV on V), with Bader's analysis of the density", "program": "our DFT code", "known_error": "In our tests on over 100 crystals, our DFT code's and VASP's mean charges of an element differed by 0.01 e in the median, and by about 0.3 e at most, in perchlorates, where our DFT code's match a calculation with all the electrons."}, "notes": ["Sites are numbered by element in the order of the structure's list, and are given only where an element's atoms differ by 0.05 e or more.", "A Bader charge is not an oxidation state: in a salt it's usually smaller, and in an alloy it also counts how the atoms share the space.", "Our own script averages the atoms' charges, and gives any maximum of the density on a bond between two like atoms of a non-metal or metalloid to those atoms.", "The remaining notes are on the crystal's structure and ground state.", "In our tests on oxides, the gap in r²SCAN with a U missed measured ones by 0.5 eV on average, and was about as often too wide as too narrow.", "r²SCAN+U can choose the wrong magnetic order, or give one to a crystal that really has none."], "structure": {"cell": {"a": 9.647, "b": 8.597, "c": 5.32, "beta": 109.63}, "sites": [["Li", "4e", 0, 0.2402, 0.25], ["V", "4e", 0, 0.5933, 0.25], ["Si", "8f", 0.2025, 0.0909, 0.7289], ["O", "8f", 0.1176, 0.4122, 0.1581], ["O", "8f", 0.1288, 0.2597, 0.6675], ["O", "8f", 0.1444, 0.0007, 0.4425]], "relaxed_in": "r²SCAN+U (U = 1 eV on V)", "starting_structure": "a measured one from the Crystallography Open Database"}, "values": {"mean_charges_e": {"Li": 0.92, "V": 2.01, "Si": 3.34, "O": -1.6}, "charges_of_unlike_sites_e": {"O1": -1.56, "O2": -1.55, "O3": -1.7}, "mean_basin_volumes_Å3": {"Li": 3.4, "V": 7.9, "Si": 2.7, "O": 14.5}}, "ground_state": {"method": "r²SCAN+U", "program": "our DFT code", "energy_above_hull_meV_per_atom": 0, "magnetic_order": "antiferromagnetic"}, "run_times": {"this_property": ["Our DFT code, r²SCAN+U single point with Bader charges (20 atoms, 175 k-points, spin-polarised): 43 s on 16 vCPUs (AMD EPYC)."]}}